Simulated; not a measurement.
{"subject": "β-Ga₂O₃ with Zr on 1.67% of the Ga sites (6.3×10²⁰ cm⁻³)", "series": ["Dopants on 1.67% of the Ga sites of β-Ga₂O₃ (6.3×10²⁰ cm⁻³)", "Zr on Ga in β-Ga₂O₃"], "host": {"name": "β-Ga₂O₃", "space_group": "C2/m", "conventional_vectors_ang": {"a": [12.256, 0.0, 0.005], "b": [0.0, 3.04, 0.0], "c": [-1.389, 0.0, 5.641]}, "about": "Its lattice was relaxed beforehand in our DFT code, with r²SCAN.", "conduction_edge_at": "Γ", "valence_edge_at": "a point 0.70 Å⁻¹ from Γ"}, "cell": {"about": "One neutral dopant in a periodic cell with the undoped lattice, so the dopants form an ordered array, all of them substitutional, with no pairs, clusters or compensating defects. It doesn't show whether so much can be dissolved, or how much of it would be active in a real sample. In particular, one neutral dopant can't form a negative DX centre by taking another's electron.", "formula": "Ga59O90Zr", "nearest_dopants_apart_ang": 12.1, "vectors_ang": [[7.517, 7.599, -5.638], [7.517, -7.599, -5.638], [-10.868, 0.0, -5.646]]}, "structure": {"method": "r²SCAN in VASP 6.6.1 (our patched build), on a k-mesh of 3×3×3, through Γ, with our own optimiser. PBEsol first relaxed 12 starts with no symmetry in a cell of 60 atoms: the dopant on each of the 2 distinct sites, and on the best one or two, with its neighbours moved out or in, with a bond broken in either of two ways, and shaken. r²SCAN then relaxed the lowest few there, each with the symmetry that it nearly had, and the best once more with no symmetry and a bond stretched. The lowest, and up to three others that might be lower at this concentration, were then relaxed in this cell. A form with less symmetry is taken only if it's lower by about 0.03 eV. In r²SCAN, a dopant whose valence differs from the replaced atom's began with a moment, and unless one is given lost it, or was lower without it. A hybrid's own relaxation, which wasn't run, might trap a carrier that this leaves free.", "site": "Ga 4i, beside 6 O", "point_group": "m", "keeps_the_site's_symmetry": true, "dopant's_move_ang": 0.11, "bonds_ang": ["O 2.017", "O 2.017", "O 2.035", "O 2.127", "O 2.184", "O 2.184"], "the_replaced_atom's_bonds_ang": ["O 1.938", "O 1.945", "O 1.945", "O 2.012", "O 2.073", "O 2.073"], "atoms_near_the_dopant_ang": ["Zr 0.000 0.000 0.000", "O -0.378 1.632 1.124", "O -0.378 -1.632 1.124", "O 2.020 0.000 0.248", "O -1.970 0.000 -0.803", "O 0.159 -1.552 -1.528", "O 0.159 1.552 -1.528", "Ga 0.001 3.123 -0.130", "Ga 0.001 -3.123 -0.130", "O 1.094 0.000 3.023", "Ga -1.758 -1.544 -2.234", "Ga -1.758 1.544 -2.234", "Ga 0.117 1.562 2.916", "Ga 0.117 -1.561 2.916", "Ga -3.321 0.000 0.511", "Ga 2.991 -1.562 0.528", "Ga 2.991 1.562 0.528", "O 2.481 0.000 -2.507", "O -2.734 0.000 2.258", "Ga 1.507 -1.530 -2.838", "Ga 1.507 1.530 -2.838", "O 1.904 3.030 0.232", "O 1.905 -3.030 0.232", "O -1.372 0.000 -3.345", "O -1.890 3.034 -0.803", "O -1.890 -3.034 -0.803"]}, "lattice_strain": {"method": "r²SCAN in VASP 6.6.1 (our patched build): the doped cell's stress, less the undoped cell's and corrected for the plane waves' cutoff and the forces left on its atoms, over the host's stiffness. This is the strain that would free the cell, to first order, averaged over the dopant's orientations. It includes the free carriers' own effect. The bands below are at the undoped lattice, and the gap's further change is the undoped host's under this strain, in r²SCAN.", "known_error": "Against measured lattices, for 17 dopants in Si, Ge, diamond, GaAs, GaSb and two oxides, the median error in the strain over the dopants' density was 0.25 Å³, or 9%, with every sign right, which passed our check. In those oxides, Nb's in SrTiO₃ was 1% too large, and Sn's in In₂O₃ 37% too small. It has no layered host.", "mean_linear_strain_percent": 0.316, "by_axis_percent": {"along a": 0.382, "along b": 0.323, "normal to a and b": 0.244}, "linear_strain_over_the_dopants'_density_ang3": 4.98, "gap's_further_change_eV": -0.076}, "bands": {"method": "Each method is a self-consistent run in VASP 6.6.1 (our patched build) on the structure above, with a Gaussian smearing of 0.08 eV and no spin–orbit coupling. Our own script unfolds its orbitals by projecting them on the host's Bloch states. A doped cell's band edge is where most of the weight of the host's edge state has gone, so the dopant's own states may lie in the gap beyond it. Where the dopant splits degenerate states, an edge or valley is the mean of those that fold onto one k-point of the cell. Changes are from the same cell with no dopant, and an edge's own shift is against the mean potential at the cores of the host's atoms beyond the dopant's neighbours. A share on an atom is that of the weight within all the atoms' spheres. Carriers count as free where over half of their orbital (or 35%, if that gives a whole number of them) lies on the host's few states nearest the edge, or nearly all on its nearest dozen, and the edge itself holds some. Two filled orbitals that share one such state evenly count as one. The plane waves reach 430 eV, with the PAW files Ga_d_GW, O_GW and Zr_sv. The undoped host's Fermi surface for that many carriers comes from fine k-meshes of its primitive cell, in the same method, at 0 K, and gives the rigid bands' values. The unfolded band's shift and slope at one pair of k-points then give the values with the dopant, and those with the same carriers in a uniform background in its place. Those points lie away from the array's Bragg planes, on HSE06's surface for the nearest of 0.5, 1, 2 or 3 carriers in the cell. An ordered array also slows an orbital just by mixing in the host's states that it folds nearby, as a random alloy wouldn't. So the slope is divided by that which the same mixture of up to 14 of the nearest would have in the rigid bands. The Fermi level and the edges keep the array's repulsion between those states, except among nearly level ones, whose mean is taken. The optical mass is ne²/ε₀ωp², with ωp unscreened, so a measured plasma edge lies lower by about √ε∞. It has no enhancement by phonons. None of these functionals has the carriers' dynamical screening, which narrows a real doped crystal's gap, and only the hybrid has part of their exchange. The absorption edge is the lowest vertical transition that the carriers don't block, whether or not it's allowed, with no excitons or band tails. The band that holds no carriers is taken to shift as its edge does. The array folds host states near the conduction edge onto each other, and the dopant's self-consistent potential mixes them. The scattering potential is the root-mean-square matrix element between those that first become nearly level, about 0.92 eV from the edge and 0.56 Å⁻¹ apart, times the cell's volume. Where a second band is nearly level at the same wavevector, the mean includes the element with it too, which may be zero by symmetry. In the Born approximation the rate of scattering between them goes as its square. It isn't a mobility, and says nothing of scattering between other states. It's left out where the dopant mixes them strongly with further levels. Levels are from the doped cell's valence edge, and their ranges are over the k-points that were run. The dopant's own are the states with over a quarter of their weight on it, within the energies that were looked at.", "known_error": "The masses missed our check against measured plasma energies: for 10 pairs of host and dopant, HSE06's median error was 32%, and the meta-GGAs' 19 to 34%. In HSE06, Mo in In₂O₃ got no mass, and counts as a miss. P in Ge was within 1%, Sn in In₂O₃ about 10% too light, C in GaAs 45% too heavy, and Nb in SrTiO₃ 65% too light. Two labs' masses for Al in ZnO themselves differ by a factor of 1.8. The rise of the absorption edge, or of the Fermi level over the valence edge, missed our check: for 10 donors in oxides and GaN, HSE06's was always above the measured one, by a median of 0.24 eV, or 82%, and the meta-GGAs' by 0.23 to 0.29 eV. It had the right order in 39 of the 41 pairs of one lab's samples that differ by over 0.05 eV. The gap's narrowing by carriers missed our check: for Si in β-Ga₂O₃ and Zn in GaAs, HSE06 gave only about 12% of that inferred from measurements, and the meta-GGAs about 5%. In our tests on F in ZnO and Al in Si, a cutoff of 620 eV with finer grids moved the meta-GGAs' change of gap, Fermi level and mass by at most 1%. For Al in 54 atoms of Si, a finer k-mesh moved HSE06's by 3%, 1% and under 1%. The array's shape matters. For 147 dopants in two shapes of cell, scaled to one concentration, r²SCAN's change of gap differed by a median of 0.012 eV (28% of it), and for one in ten by over 0.04 eV, or more than its own size. Between two shapes of cell, for 120 donors and acceptors in r²SCAN, the dopant's effect on the Fermi level differed by a median of 0.006 eV (2% of its depth), and for one in ten by over 0.04 eV (9%). Its effect on the mass differed by under 4% of the mass for nine in ten.", "r²SCAN, a meta-GGA": {"k_mesh": "3×3×3, through Γ", "spin": "It was run without spin.", "outcome": "Each dopant gives 1 free electron to the host's conduction band, or 6.3×10²⁰ cm⁻³.", "undoped_gap_eV": 2.964, "gap_change_eV": 0.052, "conduction_edge": {"shift_eV": 0.025, "weight_kept_percent": 98, "on_the_dopant_percent": 0.4}, "valence_edge": {"shift_eV": -0.027, "weight_kept_percent": 97, "on_the_dopant_percent": 0.0}, "free_electrons": {"with_the_dopant": {"fermi_level_above_the_conduction_edge_eV": 0.822, "fermi_level_above_the_valence_edge_eV": 3.839, "absorption_edge's_rise_eV": 0.876, "optical_mass_in_electron_masses": 0.395, "unscreened_plasma_energy_eV": 1.49}, "undoped_in_a_uniform_background": {"gap_change_eV": -0.008, "fermi_level_above_the_conduction_edge_eV": 0.84, "absorption_edge's_rise_eV": 0.834, "optical_mass_in_electron_masses": 0.389, "unscreened_plasma_energy_eV": 1.5}, "undoped_with_rigid_bands": {"fermi_level_above_the_conduction_edge_eV": 0.838, "absorption_edge's_rise_eV": 0.839, "optical_mass_in_electron_masses": 0.39, "optical_mass_by_axis": {"along a": 0.397, "along b": 0.39, "normal to a and b": 0.381}, "unscreened_plasma_energy_eV": 1.5, "states_at_the_fermi_level_per_eV_cm3": 1.4e+21}, "rigid_bands'_change_with_spin_orbit_coupling": {"fermi_level's_depth_eV": 0.0, "optical_mass_percent": 0}}, "band_at_the_fermi_surface": {"slope_over_the_undoped_band's": 0.99, "with_only_the_seven_nearest_put_down_to_the_array": 0.98, "with_the_array's_own_slowing": 0.98, "weight_kept_percent": 98, "on_the_dopant_percent": 0.5, "mostly_in_its_shell": "d", "on_the_replaced_atom_when_undoped_percent": 0.9}, "scattering_potential_for_electrons_eV_ang3": 15.0, "dopant's_own_levels": [{"shell": "d", "lies": "in the conduction band", "mean_eV": 5.08, "range_eV": [4.8, 5.4], "filled_percent": 0, "on_the_dopant_percent": 66}], "energies_looked_at_eV": [-1.2, 6.5]}, "TASK, a meta-GGA made for band gaps": {"k_mesh": "3×3×3, through Γ", "spin": "It was run without spin.", "outcome": "Each dopant gives 1 free electron to the host's conduction band, or 6.3×10²⁰ cm⁻³.", "undoped_gap_eV": 4.06, "gap_change_eV": 0.036, "conduction_edge": {"shift_eV": 0.008, "weight_kept_percent": 98, "on_the_dopant_percent": 0.3}, "valence_edge": {"shift_eV": -0.028, "weight_kept_percent": 97, "on_the_dopant_percent": 0.0}, "free_electrons": {"with_the_dopant": {"fermi_level_above_the_conduction_edge_eV": 0.762, "fermi_level_above_the_valence_edge_eV": 4.857, "absorption_edge's_rise_eV": 0.8, "optical_mass_in_electron_masses": 0.411, "unscreened_plasma_energy_eV": 1.46}, "undoped_in_a_uniform_background": {"gap_change_eV": -0.024, "fermi_level_above_the_conduction_edge_eV": 0.776, "absorption_edge's_rise_eV": 0.755, "optical_mass_in_electron_masses": 0.405, "unscreened_plasma_energy_eV": 1.47}, "undoped_with_rigid_bands": {"fermi_level_above_the_conduction_edge_eV": 0.773, "absorption_edge's_rise_eV": 0.775, "optical_mass_in_electron_masses": 0.406, "optical_mass_by_axis": {"along a": 0.42, "along b": 0.403, "normal to a and b": 0.395}, "unscreened_plasma_energy_eV": 1.47, "states_at_the_fermi_level_per_eV_cm3": 1.4e+21}}, "band_at_the_fermi_surface": {"slope_over_the_undoped_band's": 0.99, "with_only_the_seven_nearest_put_down_to_the_array": 0.99, "with_the_array's_own_slowing": 0.98, "weight_kept_percent": 98, "on_the_dopant_percent": 0.6, "mostly_in_its_shell": "d", "on_the_replaced_atom_when_undoped_percent": 0.9}, "scattering_potential_for_electrons_eV_ang3": 16.0, "dopant's_own_levels": [{"shell": "d", "lies": "in the conduction band", "mean_eV": 5.78, "range_eV": [5.49, 5.98], "filled_percent": 0, "on_the_dopant_percent": 70}], "energies_looked_at_eV": [-1.2, 7.6]}, "LAK, a meta-GGA made for gaps and bonding": {"k_mesh": "3×3×3, through Γ", "spin": "It was run without spin.", "outcome": "Each dopant gives 1 free electron to the host's conduction band, or 6.3×10²⁰ cm⁻³.", "undoped_gap_eV": 3.245, "gap_change_eV": 0.056, "conduction_edge": {"shift_eV": 0.028, "weight_kept_percent": 98, "on_the_dopant_percent": 0.4}, "valence_edge": {"shift_eV": -0.028, "weight_kept_percent": 97, "on_the_dopant_percent": 0.0}, "free_electrons": {"with_the_dopant": {"fermi_level_above_the_conduction_edge_eV": 0.804, "fermi_level_above_the_valence_edge_eV": 4.105, "absorption_edge's_rise_eV": 0.861, "optical_mass_in_electron_masses": 0.399, "unscreened_plasma_energy_eV": 1.48}, "undoped_in_a_uniform_background": {"gap_change_eV": -0.003, "fermi_level_above_the_conduction_edge_eV": 0.82, "absorption_edge's_rise_eV": 0.818, "optical_mass_in_electron_masses": 0.392, "unscreened_plasma_energy_eV": 1.49}, "undoped_with_rigid_bands": {"fermi_level_above_the_conduction_edge_eV": 0.82, "absorption_edge's_rise_eV": 0.82, "optical_mass_in_electron_masses": 0.393, "optical_mass_by_axis": {"along a": 0.4, "along b": 0.393, "normal to a and b": 0.385}, "unscreened_plasma_energy_eV": 1.49, "states_at_the_fermi_level_per_eV_cm3": 1.4e+21}}, "band_at_the_fermi_surface": {"slope_over_the_undoped_band's": 0.98, "with_only_the_seven_nearest_put_down_to_the_array": 0.98, "with_the_array's_own_slowing": 0.98, "weight_kept_percent": 98, "on_the_dopant_percent": 0.7, "mostly_in_its_shell": "d", "on_the_replaced_atom_when_undoped_percent": 0.9}, "scattering_potential_for_electrons_eV_ang3": 14.0, "dopant's_own_levels": [{"shell": "d", "lies": "in the conduction band", "mean_eV": 5.22, "range_eV": [4.95, 5.38], "filled_percent": 0, "on_the_dopant_percent": 70}], "energies_looked_at_eV": [-1.2, 6.8]}, "no_result": {"HSE06": "It wasn't run in this cell."}, "agreement": "The methods agree on the number of free carriers. At the undoped lattice the gap widens in r²SCAN, TASK and LAK. Against the rigid bands', the optical mass changes by no more than 8% in r²SCAN, TASK and LAK."}, "run_times": ["PBEsol relaxation of a doped cell in VASP, 12 runs (60 atoms): 309 to 1,233 s each on 8 vCPUs (AMD EPYC, Intel Xeon).", "r²SCAN relaxation of a doped cell in VASP, 10 runs (60 to 150 atoms): 523 to 7,374 s each on 32 vCPUs (AMD EPYC, Intel Xeon).", "r²SCAN bands of the doped cell in VASP (150 atoms): 4,006 s on 32 vCPUs (AMD EPYC).", "r²SCAN bands of the undoped cell in VASP (150 atoms): 3,555 s on 32 vCPUs (AMD EPYC).", "r²SCAN bands of the undoped cell with carriers in a uniform background in VASP (150 atoms): 3,243 s on 32 vCPUs (AMD EPYC).", "TASK bands of the doped cell in VASP (150 atoms): 4,412 s on 32 vCPUs (Intel Xeon).", "TASK bands of the undoped cell in VASP (150 atoms): 3,076 s on 32 vCPUs (Intel Xeon).", "TASK bands of the undoped cell with carriers in a uniform background in VASP (150 atoms): 4,415 s on 32 vCPUs (AMD EPYC).", "LAK bands of the doped cell in VASP (150 atoms): 3,342 s on 32 vCPUs (AMD EPYC).", "LAK bands of the undoped cell in VASP (150 atoms): 3,774 s on 32 vCPUs (AMD EPYC).", "LAK bands of the undoped cell with carriers in a uniform background in VASP (150 atoms): 4,070 s on 32 vCPUs (AMD EPYC).", "r²SCAN stress of the doped cell in VASP (150 atoms): 3,089 s on 32 vCPUs (AMD EPYC).", "r²SCAN stress of the undoped cell in VASP (150 atoms): 4,655 s on 32 vCPUs (AMD EPYC)."]}